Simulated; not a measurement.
{"formula": "Pd2AgSn", "space_group": "Fm-3m", "property": "plasma frequency and Fermi velocity", "method": {"name": "r²SCAN", "program": "The DFT code and BoltzTraP2 26.3.1", "known_error": "In our tests on 28 metals, its plasma frequencies missed the measured ones by 13% in the median and were mostly too high, most of all in the magnets Fe and FeSn, at 1.7 and 2.6 times the measured."}, "notes": ["BoltzTraP2 interpolated the bands from 120 irreducible k-points. The sums over the Fermi surface are at 300 K, without spin–orbit coupling. The plasma frequency is Drude's, unscreened. All electrons are taken to have one mean free path λ, which isn't calculated. Correlations that make electrons heavier are left out."], "structure": {"cell": {"a": 6.442}, "sites": [["Pd", "8c", 0.25, 0.25, 0.25], ["Ag", "4a", 0, 0, 0], ["Sn", "4b", 0.5, 0.5, 0.5]], "relaxed_in": "r²SCAN", "starting_structure": "a calculated one from the Alexandria database"}, "values": {"plasma_frequency_eV": 7.63, "rms_fermi_velocity_1e5_m_per_s": 10.2, "resistivity_times_mean_free_path_1e-16_ohm_m2": 8.59}, "ground_state": {"method": "r²SCAN", "program": "dft", "energy_above_hull_meV_per_atom": 18, "magnetic_order": "none"}, "notes_on_the_results": {"notes": ["On their own k-mesh, these sums have 0.36 states per eV and atom at the Fermi level."]}, "run_times": {"this_property": ["r²SCAN single point with band energies, 3 runs (4 atoms, 9×9×9 k-mesh): from 7 s (bands at 47 k-points) to 12 s (bands at 320 k-points) on 4 vCPUs (AMD EPYC), summing to 27 s.", "BoltzTraP2, band interpolation and Boltzmann transport, 2 runs (4 atoms, 3 bands): 8 s (47 irreducible k-points) and 8 s (120 irreducible k-points) on 4 vCPUs (AMD EPYC).", "Together these used 2.9 vCPU-minutes."]}}